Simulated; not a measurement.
{"formula": "K3NpTi2Te6", "space_group": "C2/m", "property": "relaxed structure and formation energy", "method": {"name": "r²SCAN+rVV10", "program": "dft", "known_error": "On compounds of Pa to Cm in our tests, with or without rVV10, it missed over 50 measured formation enthalpies by 0.07 to 0.08 eV per atom and 147 volumes by 2.2% on average. Its competing phases and elements may have used any of our builds."}, "notes": ["A learned potential took the relaxation's first steps, and DFT finished it. No distortion of lower symmetry was looked for, except any that an order of spins or orbitals brings, so the crystal may be unstable against one.", "The values with spin–orbit coupling rest on a further run, with no atom moved and the spins started along c. All the others leave it out. With Pa to Cm we haven't tested the coupling's effect on the formation energy against measurement, and it can differ much between functionals and between programs.", "In our tests the cohesive energies of 22 transition metals missed by 0.4 eV per atom on average, and a compound carries its elements' errors in proportion.", "In our tests the cohesive energies of Th to Cm missed by up to 1 eV per atom.", "A label such as K1 counts that element's sites, in the structure's order.", "The formation energy is relative to bcc K, α-Np, ω-Ti (lower in r²SCAN+rVV10 than its usual form) and trigonal Te.", "Our list of phases has no other structure of this formula, so none was compared.", "A partly filled 5f shell has several states in r²SCAN, and a calculation can end in one that is up to 0.1 eV per atom above the lowest, with another gap and another ranking of the magnetic orders.", "The moments on neptunium are the spins alone, without the orbital moment, which opposes the spin and is usually as large or larger. The real moments on neptunium, and their order, may be quite different, or they may vanish.", "Neptunium has no stable isotope, so this crystal is radioactive.", "r²SCAN+rVV10 can choose the wrong magnetic order, or give one to a crystal that really has none."], "caution": "Some of these results are doubtful; see the notes after them.", "values": {"formation_energy_eV_per_atom": -1.151, "energy_above_hull_meV_per_atom": 24, "cohesive_energy_eV_per_atom": 3.86, "band_gap_eV": 0.13, "gap_is_direct": false, "least_direct_gap_eV": 0.23, "density_g_per_cm3": 5.2, "volume_Å3_per_atom": 32.35, "magnetic_order": "ferromagnetic", "kind_of_order_is_decided_in_this_method": false, "net_moment_μB_per_formula_unit": 6.0, "formation_energy_with_spin_orbit_eV_per_atom": -1.129, "band_gap_with_spin_orbit_eV": 0.0, "dimensions_of_bonding": 3, "is_polar": false, "nearest_neighbours_Å": {"Ti–Te": 2.87, "Np–Te": 3.12, "K–Te": 3.36}, "neighbours": {"K1": "6 Te (2 at 3.36 and 4 at 3.54 Å) [KTe₆ octahedron, angles 74 to 106°]", "K2": "6 Te (2 at 3.39, 2 at 3.48 and 2 at 3.54 Å) [KTe₆ octahedron, angles 74 to 108°]", "Np": "6 Te at 3.12 Å [NpTe₆ octahedron, angles 84 to 96°]", "Ti": "6 Te (2 at 2.87, 2 at 2.89 and 2 at 2.92 Å) [TiTe₆ octahedron, angles 83 to 94°]", "Te1": "2 Ti at 2.89 Å, 1 Np at 3.12 Å and 3 K (1 at 3.36 and 2 at 3.48 Å)", "Te2": "2 Ti at 2.87 and 2.92 Å, 1 Np at 3.12 Å and 3 K (1 at 3.39 and 2 at 3.54 Å)"}, "lowest_mixture_of_other_formulas": [{"formula": "K4TiTe4", "space_group": "P4_2/nmc", "share_of_atoms": 0.341, "formation_energy_eV_per_atom": -1.169, "structure_is_by_analogy": true}, {"formula": "KNpTe2", "space_group": "R-3m", "share_of_atoms": 0.333, "formation_energy_eV_per_atom": -1.435, "structure_is_from": "Alexandria"}, {"formula": "KTi12Te16", "space_group": "P-1", "share_of_atoms": 0.22, "formation_energy_eV_per_atom": -0.905, "structure_is_by_analogy": true}, {"formula": "KTi5Te8", "space_group": "C2/m", "share_of_atoms": 0.106, "formation_energy_eV_per_atom": -0.934, "structure_is_by_analogy": true}], "energy_above_that_mixture_meV_per_atom": 24}, "structure": {"cell": {"a": 7.465, "b": 12.879, "c": 8.461, "beta": 107.35}, "sites": [["K", "2a", 0, 0, 0], ["K", "4g", 0, 0.3413, 0], ["Np", "2d", 0, 0.5, 0.5], ["Ti", "4h", 0, 0.1678, 0.5], ["Te", "4i", 0.209, 0, 0.699], ["Te", "8j", 0.2444, 0.3204, 0.7012]], "relaxed_in": "r²SCAN+rVV10", "before_relaxation": {"source": "a calculated one from the Alexandria database", "space_group": "C2/m", "cell": {"a": 7.371, "b": 12.831, "c": 8.611, "beta": 106.83}, "sites": [["K", "2a", 0, 0, 0], ["K", "4g", 0, 0.3407, 0], ["Np", "2d", 0, 0.5, 0.5], ["Ti", "4h", 0, 0.1708, 0.5], ["Te", "4i", 0.2092, 0, 0.6934], ["Te", "8j", 0.2441, 0.3234, 0.6995]]}}, "notes_on_the_results": {"notes": ["The hull is built from a list of measured and predicted phases of these elements, in the same method. Most of those were relaxed by a learned potential and then loosely by DFT, which in a few left the potential's cell as it was. Where a further search of such a phase's structure and magnetic order ended lower and lowers the hull, that result counts.", "Opposed spins lay about as low or lower in the rougher runs, and that order may not have been relaxed in the structure by which parallel spins then gained, so the kind of order isn't decided.", "Through its 6 Te, Np shares edges with 6 Ti. Through its 6 Te, Ti shares edges with 3 Np and 3 Ti. That count leaves out K.", "A distortion to a lower symmetry strains the crystal by up to 0.4% and shifts atoms by up to 0.03 Å, which is averaged out in the structure that is given. Before that averaging, Ti has 6 Te at 2.85 to 2.93 Å.", "The band gap is indirect, from a point near k = (0.15, 0.58, 0.16) to the zone-boundary point k = (0.5, 0.5, −0.5). Both edges of the gap belong to the majority spin. The least direct gap within one spin lies at the zone-boundary point k = (0.5, 0.5, −0.5). Here k is in the reciprocal axes of the conventional cell.", "With spin–orbit coupling it has no gap, as the valence and conduction bands, of both spins together, overlap by at least 0.12 eV.", "Calculated moments can open a gap as narrow as this crystal's in one that is really a metal, as r²SCAN's do in TaSe₂, though a real gap may also be wider."]}, "run_times": {"relaxation_and_ground_state": ["The learned potential PET-OMat, first guess at the structure, which DFT may not use (12 atoms): 8 s on 4 vCPUs (Intel Xeon).", "r²SCAN+rVV10 single point (12 atoms, 30 k-points, spin-polarised): 3.6 min on 4 vCPUs (Intel Xeon).", "r²SCAN+rVV10 single point, 23 runs (spin-polarised): from 27 s (12 atoms, 108 k-points, light settings) to 39 min (24 atoms, 90 k-points, light settings) on 16 vCPUs, summing to 2.5 h.", "r²SCAN+rVV10 single point (24 atoms, 60 k-points, spin-polarised): 16 min on 32 vCPUs (Intel Xeon).", "r²SCAN+rVV10 relaxation, 3 runs (spin-polarised): from 8.7 min (12 atoms, 100 k-points, 7 steps) to 13 min (24 atoms, 32 k-points, 6 steps) on 16 vCPUs (Intel Xeon), summing to 32 min.", "r²SCAN+rVV10 relaxation (24 atoms, 60 k-points, spin-polarised, 4 steps): 39 min on 32 vCPUs (Intel Xeon).", "r²SCAN+rVV10 relaxation, with its SCF unconverged (24 atoms, 60 k-points, spin-polarised): 4.7 min on 16 vCPUs (AMD EPYC).", "r²SCAN+rVV10 single point, with its SCF unconverged (24 atoms, 60 k-points, spin-polarised): 6.5 min on 16 vCPUs (AMD EPYC).", "r²SCAN+rVV10 single point with band energies, 4 runs (12 atoms, spin-polarised): from 2.2 min (32 k-points, bands at 16 k-points) to 27 min (100 k-points, bands at 98 k-points) on 16 vCPUs (Intel Xeon), summing to 63 min.", "r²SCAN+rVV10+SOC single point with band energies (12 atoms, 32 k-points, bands at 16 k-points): 19 min on 32 vCPUs (Intel Xeon).", "Together these used 108 vCPU-hours."]}}